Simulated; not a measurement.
{"formula": "K4Ge(P2S6)2", "space_group": "C2/c", "property": "the band gap in LAK, TASK, mTASK or HLE17, semilocal stand-ins for a hybrid", "method": {"name": "a meta-GGA made for gaps, starting from the crystal as relaxed in r²SCAN+rVV10", "program": "VASP 6.6.1", "settings": {"functional": "HLE17"}, "run_in": "HLE17", "in_general": "Each meta-GGA is self-consistent on the ground state's structure and magnetic order, without spin–orbit coupling. Against measured gaps, our mean signed errors for s–p semiconductors and for insulators over 4.5 eV were: TASK +0.1 and −0.5 eV, mTASK +0.4 and +0.5, LAK −0.2 and −2.4, HLE17 −0.3 and −1.7, and r²SCAN −0.6 and −2.5. All were low for oxides with empty d shells, and TASK averaged −0.7 in oxides and fluorides. VASP gives the levels, and our own scripts find the band edges. Any check in GPAW calls Libxc through a wrapper of our own for LAK and HLE17, and makes some of its PAW files afresh.", "caveats": ["HLE17's authors scaled its exchange and correlation empirically, partly to match semiconductors' measured band gaps, and this crystal may have been among those used."]}, "values": {"band_gap_in_HLE17_in_eV": 2.32, "excess_of_the_least_direct_gap_over_the_band_gap_in_HLE17_in_eV": 0.02}, "structure": {"cell": {"a": 11.992, "b": 7.764, "c": 23.176, "beta": 99.81}, "sites": [["K", "8f", 0.0972, 0.0883, 0.1857], ["K", "8f", 0.1845, 0.4766, 0.545], ["Ge", "4e", 0, 0.541, 0.25], ["P", "8f", 0.0963, 0.2844, 0.8748], ["P", "8f", 0.1494, 0.437, 0.3839], ["S", "8f", 0.0409, 0.2999, 0.4199], ["S", "8f", 0.0678, 0.323, 0.6789], ["S", "8f", 0.0789, 0.2067, 0.9532], ["S", "8f", 0.1444, 0.3748, 0.2918], ["S", "8f", 0.1915, 0.1484, 0.8289], ["S", "8f", 0.1906, 0.0686, 0.5777]], "relaxed_in": "r²SCAN+rVV10", "starting_structure": "a measured one from the Crystallography Open Database"}, "notes_on_the_results": {"notes": ["Band gap in HLE17, by VASP, on the structure that r²SCAN+rVV10 gave: 2.32 eV, indirect, from a point near k = (0.38, 0, −0.59) to a point near k = (0, 0.12, 0). At their nearest, the two edges' k-points lie 0.26 Å⁻¹ apart. The least direct gap is 2.34 eV, at Γ. Here k is in the reciprocal axes of the conventional cell.", "Band gap in r²SCAN+rVV10 itself, by our DFT code in the ground state: 2.44 eV, indirect, from a point near k = (0.38, 0, −0.61) to a point near k = (0, 0.18, 0)."]}, "run_times": {"this_calculation": ["VASP, HLE17 ground state and band-edge search (42 atoms, 12 k-points): 1.8 h on 16 vCPUs (AMD EPYC)."]}}